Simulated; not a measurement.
{"formula": "SnO", "space_group": "Pbcm", "property": "infrared spectrum", "method": {"name": "r²SCAN+rVV10, from the harmonic vibrations at Γ and the Born charges, with the response to a field in r²SCAN", "program": "dft", "known_error": "In our tests of r²SCAN on 200 measured infrared and Raman lines of 41 crystals, half of the frequencies were within 1.6% and nine in ten within 7%, soft ones worst, but no intensity was compared with a measurement."}, "notes": ["Only a few kinds of bond are examined in naming a mode's motion, so it may also stretch others.", "The lines are at their harmonic, transverse frequencies, and a negative one is imaginary. Stability away from Γ wasn't calculated. Intensities are areas, averaged over directions and for a mole of the formula as it's written. A relative one has the largest as 100, and is null where symmetry forbids the line. Brackets give the direction of the field that is absorbed. Only the main shares of the kinetic energy are given.", "The values leave out spin–orbit coupling.", "The remaining notes are on the crystal's structure and ground state.", "The gap in r²SCAN+rVV10 is typically 20 to 30% too narrow, by our tests."], "caution": "Some of these results are doubtful; see the notes after them.", "structure": {"cell": {"a": 5.86, "b": 5.486, "c": 4.41}, "sites": [["Sn", "4d", 0.2262, 0.0174, 0.25], ["O", "4d", 0.1175, 0.3929, 0.25]], "relaxed_in": "r²SCAN+rVV10", "starting_structure": "a calculated one from the Open Quantum Materials Database"}, "values": {"infrared_active_lines": 7, "strongest_line_cm-1": null, "as_calculated_for_the_unstable_structure": {"strongest_line_cm-1": null, "its_intensity_km_per_mol": null, "total_intensity_km_per_mol": 2033, "highest_polar_longitudinal_frequency_cm-1": 584, "lines": [{"frequency_cm-1": -85, "symmetry": "B1u (∥ c)", "relative_intensity": 100, "raman_active": false, "kinetic_energy": "O 88%", "motion": "stretches Sn–O"}, {"frequency_cm-1": 51, "symmetry": "B2g", "relative_intensity": null, "raman_active": true, "kinetic_energy": "Sn 97%"}, {"frequency_cm-1": 77, "symmetry": "B2u (∥ b)", "relative_intensity": 0, "raman_active": false, "kinetic_energy": "Sn 86%"}, {"frequency_cm-1": 81, "symmetry": "Au", "relative_intensity": null, "raman_active": false, "kinetic_energy": "Sn 100%"}, {"frequency_cm-1": 106, "symmetry": "B1g", "relative_intensity": null, "raman_active": true, "kinetic_energy": "Sn 94%"}, {"frequency_cm-1": 110, "symmetry": "B3g", "relative_intensity": null, "raman_active": true, "kinetic_energy": "Sn 100%"}, {"frequency_cm-1": 132, "symmetry": "Ag", "relative_intensity": null, "raman_active": true, "kinetic_energy": "Sn 97%"}, {"frequency_cm-1": 150, "symmetry": "B1g", "relative_intensity": null, "raman_active": true, "kinetic_energy": "Sn 95%"}, {"frequency_cm-1": 185, "symmetry": "B3u (∥ a)", "relative_intensity": 0, "raman_active": false, "kinetic_energy": "Sn 100%"}, {"frequency_cm-1": 213, "symmetry": "Ag", "relative_intensity": null, "raman_active": true, "kinetic_energy": "Sn 100%"}, {"frequency_cm-1": 253, "symmetry": "B2g", "relative_intensity": null, "raman_active": true, "kinetic_energy": "O 97%", "motion": "stretches Sn–O"}, {"frequency_cm-1": 315, "symmetry": "B2u (∥ b)", "relative_intensity": 27, "raman_active": false, "kinetic_energy": "O 82%, Sn 18%"}, {"frequency_cm-1": 348, "symmetry": "Ag", "relative_intensity": null, "raman_active": true, "kinetic_energy": "O 100%"}, {"frequency_cm-1": 352, "symmetry": "B1g", "relative_intensity": null, "raman_active": true, "kinetic_energy": "O 92%"}, {"frequency_cm-1": 367, "symmetry": "Au", "relative_intensity": null, "raman_active": false, "kinetic_energy": "O 100%", "motion": "stretches Sn–O"}, {"frequency_cm-1": 391, "symmetry": "B2u (∥ b)", "relative_intensity": 41, "raman_active": false, "kinetic_energy": "O 92%", "motion": "stretches Sn–O"}, {"frequency_cm-1": 401, "symmetry": "B3u (∥ a)", "relative_intensity": 23, "raman_active": false, "kinetic_energy": "O 94%"}, {"frequency_cm-1": 436, "symmetry": "B3g", "relative_intensity": null, "raman_active": true, "kinetic_energy": "O 100%", "motion": "stretches Sn–O"}, {"frequency_cm-1": 460, "symmetry": "Ag", "relative_intensity": null, "raman_active": true, "kinetic_energy": "O 97%", "motion": "stretches Sn–O"}, {"frequency_cm-1": 482, "symmetry": "B3u (∥ a)", "relative_intensity": 42, "raman_active": false, "kinetic_energy": "O 94%", "motion": "stretches Sn–O"}, {"frequency_cm-1": 486, "symmetry": "B1g", "relative_intensity": null, "raman_active": true, "kinetic_energy": "O 97%", "motion": "stretches Sn–O"}]}}, "ground_state": {"method": "r²SCAN+rVV10", "program": "dft", "energy_above_hull_meV_per_atom": 90, "magnetic_order": "none"}, "notes_on_the_results": {"notes": ["By symmetry, the optical modes are 4Ag + 4B1g + 2B2g + 2B3g, seen in Raman spectra alone; B1u + 3B2u + 3B3u, seen in infrared spectra alone; and 2Au, seen in neither.", "The mode at 85i cm⁻¹ would give the strongest line if its frequency were real. No line or strength counts as a value, since the structure is unstable.", "The Born charges, as means over directions and each element's atoms, are 3.04 for Sn and −3.04 for O. A line's dipole needn't follow from the mean Born charges, since their principal values run from −3.56 to −2.03 for O.", "An imaginary frequency means that in r²SCAN+rVV10 the crystal would distort along that vibration. Moving the atoms along the vibration at 85i cm⁻¹ would lower the space group to Pca2_1.", "The remaining notes are on the crystal's structure and ground state.", "Another structure of this formula, a measured one (COD 1100021) in space group P4/nmm, lies 51 meV per atom below the crystal."]}, "run_times": {"this_property": ["r²SCAN+rVV10 finite-difference Γ-point phonons with their ground state (8 atoms, 120 k-points): 49 s on 16 vCPUs (Intel Xeon).", "r²SCAN DFPT permittivity and Born charges with their ground state (8 atoms, 120 k-points, further k-points of its own for the field's response): 14 s on 16 vCPUs (Intel Xeon).", "Together these used 17 vCPU-minutes."]}}